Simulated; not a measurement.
{"formula": "Hf3GeO8", "space_group": "I-42m", "property": "point defect", "of": {"defect": "interstitial H"}, "method": {"name": "HSE06 supercell at one k-point, with the atoms held where r²SCAN left them after a search in PBEsol, and corrected for its size", "program": "VASP 6.6.1, with our DFT code for the band gap and the permittivities, and pydefect 0.10.1 for the correction", "known_error": "Hydrogen's levels were 0.09 eV from measured ones on average in eight semiconductors, though in wide gaps it came out deep where a shallow state is also seen."}, "notes": ["Charges from +1 to −3 were calculated, in a supercell of 60 atoms whose images lie 9.5 Å apart. There, at one mean-value k-point, away from Γ, VASP relaxed 18 defect structures with PBEsol, and then, with r²SCAN, the best at each charge that the defect held. A relaxation stops, often at its first step in the second functional, once it is predicted to gain under 4 meV more in the first or 8 meV in the second, and that gain is counted. One that runs out of steps may have up to 50 meV left. The size correction (after Kumagai and Oba) uses a static permittivity of 15 to 26 by axis.", "The study in r²SCAN has these doubts. A charge more negative than −1 would be unusual for this defect, and isn't counted. Its last electrons may be trapped on the host's atoms beside it. Whether a charge more negative than −1 is stable isn't known, since that turns on an energy that this method can't give. The hybrid ran only on its structures, so a level beside a charge of −3 isn't settled here either.", "Only its likeliest places were calculated, so a lower one may have been missed. Only the nearest neighbours are listed, so longer bonds may be left out.", "The remaining notes are on the crystal's structure and ground state.", "The gap in r²SCAN is typically 20 to 30% too narrow, by our tests."], "caution": "Some of these results are doubtful; see the notes after them.", "structure": {"cell": {"a": 4.984, "c": 10.442}, "sites": [["Hf", "2a", 0, 0, 0], ["Hf", "4d", 0, 0.5, 0.25], ["Ge", "2b", 0, 0, 0.5], ["O", "8i", 0.1966, 0.1966, 0.1599], ["O", "8i", 0.2148, 0.2148, 0.4113]], "relaxed_in": "r²SCAN", "starting_structure": "a calculated one from the Materials Project"}, "values": {"host_band_gap_eV": 6.38, "stable_charges": [1, -1], "further_charges_may_be_stable": true, "transition_levels": [{"charges": "+1/-1", "above_valence_band_eV": 4.3, "below_conduction_band_eV": 2.09}]}, "ground_state": {"method": "r²SCAN", "program": "our DFT code", "energy_above_hull_meV_per_atom": 12, "magnetic_order": "none"}, "notes_on_the_results": {"notes": ["VASP then ran HSE06 on six of the defect's structures and on the perfect cell, with the atoms held. Those are the states that were stable in r²SCAN or might become so, and the hybrid hasn't tested any other charge. The valence-band top is the perfect cell's highest level, moved by r²SCAN's step from its k-point to the true top, and the gap of 6.4 eV is HSE06's by our DFT code. These values leave out spin–orbit coupling, which narrows the ground state's gap by 0.04 eV.", "As the Fermi level rises through the gap, the defect's charge seems to go from +1 to −1, then −3. (+1/−1) lies 4.30 eV above the valence-band top and 2.09 eV below the conduction-band bottom. It takes more than one electron at once (negative U), and there the charge 0 lies 1.29 eV higher. (−1/−3) isn't settled, and came out 5.28 eV above the valence-band top and 1.11 eV below the conduction-band bottom. It takes more than one electron at once (negative U), and there the charge −2 lies 0.62 eV higher.", "Counting from the valence-band top, the study from r²SCAN's energies, in the same gap, has (+1/−1) at 4.19 eV; (−1/−3) at 5.27 eV. Not all of that study's levels are settled.", "At a charge of +1, it has 1 O at 1.01 Å. At a charge of −1, it has 2 Hf at 2.06 Å and 6 O at 2.09 to 2.42 Å. At a charge of −3, it has 2 Hf at 1.92 to 1.99 Å and 6 O at 2.10 to 2.31 Å.", "HSE06 often makes so wide a gap too narrow, by a few tenths of an eV or, in the widest, by over 2 eV, so levels may lie further from one edge or both than is given, and one just inside the true gap may be missed."]}, "run_times": {"this_property": ["Our DFT code, HSE06 single point with band energies (12 atoms, 75 k-points, bands at 6 k-points): 70 s on 16 vCPUs (AMD EPYC).", "Our DFT code, r²SCAN single point with band energies (12 atoms, 147 k-points, bands at 4 k-points): 12 s on 4 vCPUs (Intel Xeon Platinum 8259CL).", "Our DFT code, r²SCAN DFPT Γ-point phonons, permittivity and Born charges with their ground state (12 atoms, 75 k-points, further k-points of its own for the field's response): 65 s on 4 vCPUs (Intel Xeon 6975P-C).", "pydefect, finite-size charge corrections, 32 runs: 2 to 5 s each on 4 vCPUs, summing to 93 s.", "Its runs, timed or not, include those on the perfect crystal, and the semilocal search for the defect's structures."]}}